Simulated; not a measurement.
{"material": "MoIr on CdSe(0001)", "family": "metallic compounds on III–V and II–VI semiconductors", "design": {"semiconductor": "CdSe", "face": "(0001)", "contact": "MoIr"}, "name": "MoIr on CdSe(0001)", "semiconductor": "CdSe", "semiconductor_face": "(0001)", "contact": "MoIr", "contact_structure": "relaxed from COD 1523679", "contact_space_group": "Pmma", "spin": "none, so any magnetic order is left out", "terminating_element": null, "segregated_element": null, "method": "Periodic cells of alternating semiconductor and contact, each with two interfaces and its own orientation of the contact, which takes the strain. The learned potential PET-MAD chose each cell's endings and arrangement. Our DFT code then relaxed all but the semiconductor's middle in r²SCAN (PAW, 480 eV). A barrier joins r²SCAN's Fermi level to the bulk's HSE06 band edges through the electrostatic potential in that middle, with spin–orbit coupling in the valence edge. It is the named face's, and the interface energy is the mean of that face's and the opposite one's. The interface energy is against the bulk semiconductor and the strained contact, whose strain energy is the learned potential's, at the chemical potentials given, which are in the middle of any range that is left free, and against the pure element for any added atoms. That with no reservoir has each cell at the potentials that favour it least, of those that the two crystals allow. A relaxation has settled once its forces are under 0.12 eV/Å and the next step promises under 0.03 eV, or once they are under 0.35 eV/Å and two steps have gained under 0.03 eV.", "check_against_measurements": {"summary": "This method failed its comparison with measurements on such contacts. Against 47 published barriers of cleanly laid contacts on III–V crystals, nearly all pure metals and two on an antimony-covered face, it was 0.30 eV off (root mean square), and 0.19 eV too low on average. The difference between two contacts on one crystal was 0.22 eV off, which is worse than the 0.17 eV of predicting none, though the difference between two semiconductors under one metal did beat that. These compounds, the ordered alloys and interface energies are unchecked. So these values are this method's, and aren't known to be a real contact's.", "properties": {}}, "notes": ["on this polar face the barrier is rough, as the potential's slope in the semiconductor's middle is followed in a straight line to the face", "every interface is clean and at 0 K; the search lets the outer 3 to 4 Å of each crystal mix, which for a reactive metal can take up most or all of the contact, as that may be only 11 Å thick", "the search is short and can miss the lowest arrangement, and the barriers have no image lowering or band bending", "the k-mesh is shifted to leave out the zone's centre, so states at a band's very edge aren't sampled; a negative barrier means that the Fermi level lies in the band, and its size is rough", "VASP supplied the band edges' small steps from the k-mesh to the true extrema, and the spin–orbit shift", "the search could add or remove outer atoms, so the element that meets the contact needn't be the one that usually ends this face", "the comparison with measurements above has no II–VI crystal; in a separate one, electron barriers on ZnS, ZnTe and CdTe were nearly 0.4 eV too low"], "caution": "Some of these results are doubtful; see the notes after them.", "electron_barrier_eV": -0.3, "hole_barrier_eV": 1.71, "hse06_band_gap_eV": 1.41, "interface_energy_J_per_m2": 1.12, "interface_energy_with_no_reservoir_J_per_m2": 1.64, "values_are": "means over the cells", "cells_without_a_result": 0, "barrier_standard_error_eV": 0.1, "barrier_standard_error_is": "from the 0.14 eV by which such a contact's cells usually scatter", "chemical_potentials_against_the_elements_eV": {"Cd": -0.76, "Se": -0.76, "Mo": -0.34, "Ir": -0.34}, "cells": [{"contact_face": "(100)", "contact_strains_percent": [3.1, 2.3], "area_angstrom2": 98.1, "formula": "Cd41Ir56Mo56Se49", "electron_barrier_eV": -0.36, "hole_barrier_eV": 1.77, "interface_energy_J_per_m2": 1.09, "rough_electron_barrier_at_the_opposite_face_eV": 0.18, "depth_of_the_deepest_atom_whose_bonding_differs_from_the_bulks_angstrom": 3.5, "k_mesh": [4, 2, 1], "largest_force_eV_per_angstrom": 0.108, "relaxation_settled": true, "thickest_mixed_layer_angstrom": 0.0, "contact_atoms": 112, "contact_atoms_over_3.6_angstrom_from_the_semiconductors": 84, "structure_from_the_learned_potential": {"lattice_angstrom": [[0.0, 7.528, 0.0], [-13.038, 0.0, 0.0], [-3.02, -0.618, 43.321]], "species": ["Ir", "Mo", "Ir", "Ir", "Mo", "Ir", "Ir", "Ir", "Mo", "Mo", "Mo", "Ir", "Mo", "Mo", "Mo", "Mo", "Ir", "Mo", "Mo", "Ir", "Ir", "Ir", "Mo", "Ir", "Ir", "Mo", "Mo", "Ir", "Se", "Se", "Se", "Se", "Se", "Cd", "Cd", "Cd", "Cd", "Cd", "Se", "Se", "Se", "Se", "Se", "Se", "Cd", "Cd", "Cd", "Cd", "Cd", "Cd", "Se", "Se", "Se", "Se", "Se", "Se", "Cd", "Cd", "Cd", "Cd", "Cd", "Cd", "Se", "Se", "Se", "Se", "Se", "Se", "Cd", "Cd", "Cd", "Cd", "Cd", "Cd", "Se", "Se", "Se", "Se", "Se", "Se", "Cd", "Cd", "Cd", "Cd", "Cd", "Cd", "Se", "Se", "Se", "Se", "Se", "Se", "Cd", "Cd", "Cd", "Cd", "Cd", "Cd", "Se", "Se", "Se", "Se", "Se", "Se", "Cd", "Cd", "Cd", "Cd", "Cd", "Cd", "Se", "Se", "Se", "Se", "Se", "Se", "Se", "Se", "Mo", "Ir", "Mo", "Mo", "Ir", "Mo", "Mo", "Mo", "Mo", "Ir", "Ir", "Ir", "Ir", "Ir", "Ir", "Mo", "Mo", "Ir", "Mo", "Mo", "Mo", "Ir", "Ir", "Mo", "Mo", "Ir", "Ir", "Ir", "Ir", "Ir", "Ir", "Ir", "Ir", "Ir", "Ir", "Mo", "Mo", "Mo", "Mo", "Mo", "Mo", "Mo", "Mo", "Mo", "Mo", "Mo", "Mo", "Mo", "Mo", "Ir", "Ir", "Ir", "Ir", "Ir", "Ir", "Ir", "Ir", "Ir", "Ir", "Ir", "Ir", "Ir", "Ir", "Mo", "Mo", "Mo", "Mo", "Mo", "Mo", "Mo", "Mo", "Mo", "Mo", "Mo", "Mo", "Mo", "Mo", "Ir", "Ir", "Ir", "Ir", "Ir", "Ir", "Ir"], "cartesian_positions_angstrom": [[-10.032, 2.252, -16.468], [-10.948, 7.113, -16.414], [-6.342, 5.503, -16.385], [-8.177, 0.108, -16.4], [-9.086, 4.935, -16.406], [-11.905, 4.433, -16.373], [-0.738, 6.58, -16.363], [-2.576, 1.242, -16.355], [-12.83, 1.746, -16.366], [-7.229, 2.828, -16.375], [-3.521, 6.069, -16.357], [-4.458, 3.361, -16.334], [-5.363, 0.678, -16.356], [-1.632, 3.887, -16.289], [-11.54, 2.851, -14.357], [-2.27, 7.12, -14.305], [-8.788, 3.378, -14.315], [-9.712, 0.724, -14.329], [-7.892, 6.028, -14.302], [-12.453, 0.118, -14.26], [-5.044, 6.634, -14.238], [-10.619, 5.532, -14.236], [-4.185, 1.76, -14.247], [-6.931, 1.226, -14.241], [-3.176, 4.484, -14.197], [-6.02, 3.87, -14.217], [-0.432, 4.973, -14.208], [-1.28, 2.264, -14.086], [-10.906, 7.126, -12.379], [-6.348, 5.588, -12.327], [-12.846, 3.292, -12.268], [-2.088, 5.61, -12.245], [-5.877, 2.263, -12.254], [-9.879, 3.821, -11.889], [-8.154, 0.423, -11.845], [-0.635, 0.553, -11.816], [-2.884, 2.876, -11.802], [-4.146, -0.024, -11.782], [-10.784, 3.801, -9.387], [-0.087, 0.002, -9.318], [-8.627, 0.074, -9.311], [-2.28, 3.596, -9.294], [-4.359, 7.51, -9.215], [-6.567, 3.784, -9.408], [-10.839, 6.308, -8.468], [-13.018, 2.523, -8.43], [-6.542, 6.175, -8.396], [-8.618, 2.591, -8.37], [-2.217, 6.151, -8.418], [-4.546, 2.534, -8.36], [-10.865, 6.273, -5.757], [-13.038, 2.509, -5.757], [-6.519, 6.273, -5.757], [-8.692, 2.509, -5.757], [-2.173, 6.273, -5.757], [-4.346, 2.509, -5.757], [-8.692, 7.528, -4.877], [-10.865, 3.764, -4.877], [-4.346, 7.528, -4.877], [-6.519, 3.764, -4.877], [0.0, 0.0, -4.877], [-2.173, 3.764, -4.877], [-8.692, 7.528, -2.212], [-10.865, 3.764, -2.212], [-4.346, 7.528, -2.212], [-6.519, 3.764, -2.212], [0.0, 0.0, -2.212], [-2.173, 3.764, -2.212], [-10.865, 6.273, -1.332], [-13.038, 2.509, -1.332], [-6.519, 6.273, -1.332], [-8.692, 2.509, -1.332], [-2.173, 6.273, -1.332], [-4.346, 2.509, -1.332], [-10.865, 6.273, 1.332], [-13.038, 2.509, 1.332], [-6.519, 6.273, 1.332], [-8.692, 2.509, 1.332], [-2.173, 6.273, 1.332], [-4.346, 2.509, 1.332], [-8.692, 7.528, 2.212], [-10.865, 3.764, 2.212], [-4.346, 7.528, 2.212], [-6.519, 3.764, 2.212], [0.0, 0.0, 2.212], [-2.173, 3.764, 2.212], [-8.692, 7.528, 4.877], [-10.865, 3.764, 4.877], [-4.346, 7.528, 4.877], [-6.519, 3.764, 4.877], [0.0, 0.0, 4.877], [-2.173, 3.764, 4.877], [-10.865, 6.273, 5.757], [-13.038, 2.509, 5.757], [-6.519, 6.273, 5.757], [-8.692, 2.509, 5.757], [-2.173, 6.273, 5.757], [-4.346, 2.509, 5.757], [-10.874, 6.31, 8.456], [-12.974, 2.56, 8.461], [-6.599, 6.29, 8.431], [-8.63, 2.478, 8.449], [-2.177, 6.276, 8.451], [-4.276, 2.549, 8.423], [-4.401, 0.02, 9.108], [-13.048, 7.568, 9.249], [-2.073, 3.805, 9.394], [-10.771, 3.796, 9.22], [-6.467, 3.776, 9.217], [-8.75, 0.029, 9.482], [-3.151, 3.013, 11.871], [-4.02, 7.294, 11.858], [-0.756, 0.69, 11.872], [-10.322, 3.966, 11.913], [-7.002, 7.119, 11.891], [-10.147, 0.481, 11.937], [-6.425, 3.681, 11.939], [-0.577, 4.87, 11.966], [-2.731, 1.075, 13.542], [-5.588, 0.535, 13.739], [-10.254, 2.249, 13.799], [-6.565, 5.447, 13.798], [-1.889, 3.805, 13.809], [-12.002, 4.342, 13.829], [-4.678, 3.318, 13.827], [-0.897, 6.58, 13.823], [-8.405, 0.057, 13.87], [-3.75, 5.974, 13.876], [-7.477, 2.724, 13.927], [-13.011, 1.667, 13.934], [-9.318, 4.877, 13.946], [-11.17, 7.037, 13.96], [-4.286, 1.7, 15.882], [-3.411, 4.378, 15.944], [-5.27, 6.515, 15.943], [-2.426, 7.122, 15.928], [-7.124, 1.124, 15.971], [-1.562, 2.245, 15.969], [-8.982, 3.242, 15.997], [-8.013, 6.01, 15.979], [-11.737, 2.796, 15.979], [-10.874, 5.445, 16.006], [-12.706, 0.037, 16.001], [-0.58, 4.93, 15.985], [-6.155, 3.868, 16.014], [-9.883, 0.658, 16.057], [-9.329, 4.876, 18.196], [-11.207, 7.027, 18.193], [-13.071, 1.664, 18.175], [-3.747, 5.959, 18.145], [-1.884, 3.8, 18.165], [-5.59, 0.577, 18.159], [-7.468, 2.722, 18.179], [-8.367, 0.054, 18.207], [-10.248, 2.219, 18.23], [-12.112, 4.359, 18.21], [-2.8, 1.138, 18.174], [-0.948, 6.507, 18.182], [-4.645, 3.265, 18.173], [-6.51, 5.443, 18.204], [-10.849, 5.443, 20.36], [-12.72, 0.067, 20.356], [-1.544, 2.218, 20.355], [-5.253, 6.524, 20.351], [-3.404, 4.376, 20.343], [-7.112, 1.146, 20.358], [-8.973, 3.293, 20.369], [-8.023, 6.006, 20.375], [-9.888, 0.627, 20.372], [-11.764, 2.777, 20.374], [-2.454, 7.082, 20.358], [-0.592, 4.932, 20.364], [-4.309, 1.707, 20.363], [-6.161, 3.857, 20.363], [-9.335, 4.876, 22.557], [-11.201, 7.025, 22.543], [-13.077, 1.648, 22.548], [-3.758, 5.952, 22.557], [-1.901, 3.8, 22.547], [-5.612, 0.576, 22.56], [-7.466, 2.728, 22.561], [-8.37, 0.057, 22.568], [-10.236, 2.207, 22.554], [-12.111, 4.358, 22.552], [-2.802, 1.129, 22.558], [-0.944, 6.508, 22.549], [-4.659, 3.286, 22.562], [-6.514, 5.433, 22.575], [-10.857, 5.439, 24.706], [-12.712, 0.044, 24.698], [-1.557, 2.219, 24.712], [-5.268, 6.536, 24.742], [-3.417, 4.365, 24.726], [-7.12, 1.154, 24.739], [-8.98, 3.294, 24.724], [-8.03, 6.008, 24.746], [-9.889, 0.627, 24.726], [-11.747, 2.775, 24.713], [-2.455, 7.079, 24.741], [-0.595, 4.923, 24.722], [-4.312, 1.718, 24.746], [-6.164, 3.856, 24.759]]}, "structure_relaxed_in_r2scan": {"lattice_angstrom": [[0.0, 7.528, 0.0], [-13.038, 0.0, 0.0], [-3.02, -0.614, 43.295]], "species": ["Ir", "Mo", "Ir", "Ir", "Mo", "Ir", "Ir", "Ir", "Mo", "Mo", "Mo", "Ir", "Mo", "Mo", "Mo", "Mo", "Ir", "Mo", "Mo", "Ir", "Ir", "Ir", "Mo", "Ir", "Ir", "Mo", "Mo", "Ir", "Se", "Se", "Se", "Se", "Se", "Cd", "Cd", "Cd", "Cd", "Cd", "Se", "Se", "Se", "Se", "Se", "Se", "Cd", "Cd", "Cd", "Cd", "Cd", "Cd", "Se", "Se", "Se", "Se", "Se", "Se", "Cd", "Cd", "Cd", "Cd", "Cd", "Cd", "Se", "Se", "Se", "Se", "Se", "Se", "Cd", "Cd", "Cd", "Cd", "Cd", "Cd", "Se", "Se", "Se", "Se", "Se", "Se", "Cd", "Cd", "Cd", "Cd", "Cd", "Cd", "Se", "Se", "Se", "Se", "Se", "Se", "Cd", "Cd", "Cd", "Cd", "Cd", "Cd", "Se", "Se", "Se", "Se", "Se", "Se", "Cd", "Cd", "Cd", "Cd", "Cd", "Cd", "Se", "Se", "Se", "Se", "Se", "Se", "Se", "Se", "Mo", "Ir", "Mo", "Mo", "Ir", "Mo", "Mo", "Mo", "Mo", "Ir", "Ir", "Ir", "Ir", "Ir", "Ir", "Mo", "Mo", "Ir", "Mo", "Mo", "Mo", "Ir", "Ir", "Mo", "Mo", "Ir", "Ir", "Ir", "Ir", "Ir", "Ir", "Ir", "Ir", "Ir", "Ir", "Mo", "Mo", "Mo", "Mo", "Mo", "Mo", "Mo", "Mo", "Mo", "Mo", "Mo", "Mo", "Mo", "Mo", "Ir", "Ir", "Ir", "Ir", "Ir", "Ir", "Ir", "Ir", "Ir", "Ir", "Ir", "Ir", "Ir", "Ir", "Mo", "Mo", "Mo", "Mo", "Mo", "Mo", "Mo", "Mo", "Mo", "Mo", "Mo", "Mo", "Mo", "Mo", "Ir", "Ir", "Ir", "Ir", "Ir", "Ir", "Ir"], "cartesian_positions_angstrom": [[-10.061, 2.231, -16.471], [-10.948, 7.109, -16.438], [-6.362, 5.476, -16.402], [-8.198, 0.085, -16.417], [-9.09, 4.941, -16.411], [-11.929, 4.403, -16.409], [-0.75, 6.561, -16.393], [-2.602, 1.211, -16.381], [-12.836, 1.748, -16.366], [-7.245, 2.835, -16.378], [-3.522, 6.071, -16.372], [-4.469, 3.351, -16.357], [-5.36, 0.692, -16.391], [-1.644, 3.885, -16.31], [-11.558, 2.892, -14.368], [-2.23, 7.108, -14.323], [-8.818, 3.346, -14.299], [-9.697, 0.717, -14.35], [-7.876, 6.015, -14.322], [-12.416, 0.1, -14.296], [-5.047, 6.649, -14.282], [-10.603, 5.54, -14.291], [-4.212, 1.774, -14.268], [-6.934, 1.222, -14.291], [-3.18, 4.503, -14.246], [-6.0, 3.836, -14.233], [-0.442, 4.979, -14.235], [-1.269, 2.244, -14.146], [-10.886, 7.069, -12.362], [-6.35, 5.59, -12.348], [-12.859, 3.307, -12.282], [-2.07, 5.623, -12.257], [-5.856, 2.235, -12.268], [-9.888, 3.812, -11.884], [-8.166, 0.459, -11.862], [-0.607, 0.557, -11.86], [-2.87, 2.894, -11.853], [-4.143, -0.041, -11.827], [-10.8, 3.815, -9.347], [-0.072, 0.014, -9.315], [-8.617, 0.096, -9.295], [-2.273, 3.609, -9.296], [-4.341, 7.507, -9.23], [-6.553, 3.795, -9.372], [-10.83, 6.334, -8.488], [-13.027, 2.532, -8.44], [-6.532, 6.196, -8.412], [-8.625, 2.613, -8.374], [-2.198, 6.159, -8.437], [-4.521, 2.523, -8.376], [-10.865, 6.273, -5.757], [-13.038, 2.509, -5.757], [-6.519, 6.273, -5.757], [-8.692, 2.509, -5.757], [-2.173, 6.273, -5.757], [-4.346, 2.509, -5.757], [-8.692, 7.528, -4.877], [-10.865, 3.764, -4.877], [-4.346, 7.528, -4.877], [-6.519, 3.764, -4.877], [0.0, 0.0, -4.877], [-2.173, 3.764, -4.877], [-8.692, 7.528, -2.212], [-10.865, 3.764, -2.212], [-4.346, 7.528, -2.212], [-6.519, 3.764, -2.212], [0.0, 0.0, -2.212], [-2.173, 3.764, -2.212], [-10.865, 6.273, -1.332], [-13.038, 2.509, -1.332], [-6.519, 6.273, -1.332], [-8.692, 2.509, -1.332], [-2.173, 6.273, -1.332], [-4.346, 2.509, -1.332], [-10.865, 6.273, 1.332], [-13.038, 2.509, 1.332], [-6.519, 6.273, 1.332], [-8.692, 2.509, 1.332], [-2.173, 6.273, 1.332], [-4.346, 2.509, 1.332], [-8.692, 7.528, 2.212], [-10.865, 3.764, 2.212], [-4.346, 7.528, 2.212], [-6.519, 3.764, 2.212], [0.0, 0.0, 2.212], [-2.173, 3.764, 2.212], [-8.692, 7.528, 4.877], [-10.865, 3.764, 4.877], [-4.346, 7.528, 4.877], [-6.519, 3.764, 4.877], [0.0, 0.0, 4.877], [-2.173, 3.764, 4.877], [-10.865, 6.273, 5.757], [-13.038, 2.509, 5.757], [-6.519, 6.273, 5.757], [-8.692, 2.509, 5.757], [-2.173, 6.273, 5.757], [-4.346, 2.509, 5.757], [-10.909, 6.311, 8.443], [-13.013, 2.531, 8.441], [-6.635, 6.292, 8.405], [-8.662, 2.504, 8.428], [-2.205, 6.25, 8.438], [-4.316, 2.524, 8.408], [-4.428, -0.004, 9.133], [-13.082, 7.536, 9.316], [-2.115, 3.768, 9.376], [-10.829, 3.79, 9.241], [-6.492, 3.785, 9.247], [-8.786, 0.06, 9.481], [-3.129, 3.059, 11.878], [-4.015, 7.289, 11.885], [-0.76, 0.715, 11.877], [-10.305, 3.949, 11.906], [-6.994, 7.133, 11.884], [-10.152, 0.446, 11.936], [-6.447, 3.66, 11.953], [-0.56, 4.881, 12.006], [-2.745, 1.114, 13.538], [-5.58, 0.536, 13.75], [-10.24, 2.238, 13.769], [-6.582, 5.463, 13.767], [-1.902, 3.807, 13.85], [-11.954, 4.359, 13.815], [-4.665, 3.302, 13.811], [-0.874, 6.607, 13.821], [-8.395, 0.035, 13.845], [-3.751, 5.958, 13.902], [-7.484, 2.696, 13.957], [-13.0, 1.655, 13.98], [-9.321, 4.861, 13.991], [-11.163, 7.018, 13.998], [-4.282, 1.712, 15.888], [-3.411, 4.382, 15.989], [-5.246, 6.516, 15.965], [-2.396, 7.123, 15.921], [-7.12, 1.129, 16.003], [-1.542, 2.244, 15.994], [-8.964, 3.251, 16.028], [-8.001, 6.019, 15.984], [-11.724, 2.808, 15.992], [-10.857, 5.443, 16.052], [-12.683, 0.042, 16.045], [-0.548, 4.951, 15.974], [-6.134, 3.888, 15.995], [-9.858, 0.671, 16.051], [-9.325, 4.881, 18.205], [-11.203, 7.029, 18.193], [-13.069, 1.666, 18.175], [-3.744, 5.955, 18.148], [-1.883, 3.804, 18.15], [-5.592, 0.584, 18.159], [-7.466, 2.724, 18.164], [-8.358, 0.064, 18.198], [-10.252, 2.236, 18.212], [-12.108, 4.36, 18.186], [-2.794, 1.138, 18.168], [-0.961, 6.528, 18.169], [-4.645, 3.266, 18.158], [-6.508, 5.451, 18.186], [-10.835, 5.443, 20.363], [-12.708, 0.069, 20.351], [-1.548, 2.223, 20.331], [-5.246, 6.533, 20.341], [-3.405, 4.387, 20.337], [-7.097, 1.15, 20.347], [-8.971, 3.3, 20.361], [-8.002, 6.018, 20.371], [-9.866, 0.646, 20.359], [-11.74, 2.792, 20.362], [-2.431, 7.105, 20.347], [-0.573, 4.947, 20.347], [-4.287, 1.717, 20.35], [-6.143, 3.872, 20.348], [-9.336, 4.873, 22.535], [-11.201, 7.025, 22.514], [-13.079, 1.648, 22.513], [-3.756, 5.947, 22.529], [-1.901, 3.801, 22.517], [-5.615, 0.572, 22.531], [-7.47, 2.724, 22.529], [-8.373, 0.065, 22.55], [-10.248, 2.217, 22.541], [-12.12, 4.363, 22.529], [-2.81, 1.126, 22.549], [-0.942, 6.513, 22.539], [-4.66, 3.281, 22.548], [-6.512, 5.431, 22.556], [-10.859, 5.448, 24.677], [-12.706, 0.056, 24.654], [-1.55, 2.211, 24.665], [-5.268, 6.532, 24.694], [-3.424, 4.362, 24.678], [-7.119, 1.155, 24.694], [-8.974, 3.285, 24.688], [-8.023, 6.015, 24.731], [-9.886, 0.634, 24.709], [-11.743, 2.786, 24.704], [-2.44, 7.09, 24.723], [-0.581, 4.926, 24.707], [-4.304, 1.72, 24.732], [-6.162, 3.864, 24.729]]}}, {"contact_face": "(100)", "contact_strains_percent": [4.2, 3.4], "area_angstrom2": 114.5, "formula": "Cd47Ir64Mo64Se57", "electron_barrier_eV": -0.24, "hole_barrier_eV": 1.65, "interface_energy_J_per_m2": 1.16, "rough_electron_barrier_at_the_opposite_face_eV": 0.55, "k_mesh": [4, 4, 1], "largest_force_eV_per_angstrom": 0.109, "relaxation_settled": true, "thickest_mixed_layer_angstrom": 0.0, "contact_atoms": 128, "contact_atoms_over_3.6_angstrom_from_the_semiconductors": 96, "structure_from_the_learned_potential": {"lattice_angstrom": [[-2.173, 11.292, 0.0], [-8.692, -7.528, 0.0], [-3.302, -7.558, 43.09]], "species": ["Mo", "Ir", "Mo", "Ir", "Mo", "Ir", "Ir", "Mo", "Mo", "Ir", "Ir", "Ir", "Mo", "Mo", "Mo", "Ir", "Ir", "Ir", "Ir", "Ir", "Mo", "Ir", "Ir", "Mo", "Mo", "Mo", "Ir", "Mo", "Ir", "Mo", "Mo", "Mo", "Se", "Se", "Se", "Se", "Se", "Se", "Se", "Cd", "Cd", "Cd", "Cd", "Cd", "Se", "Se", "Se", "Se", "Se", "Se", "Se", "Cd", "Cd", "Cd", "Cd", "Cd", "Cd", "Cd", "Se", "Se", "Se", "Se", "Se", "Se", "Se", "Cd", "Cd", "Cd", "Cd", "Cd", "Cd", "Cd", "Se", "Se", "Se", "Se", "Se", "Se", "Se", "Cd", "Cd", "Cd", "Cd", "Cd", "Cd", "Cd", "Se", "Se", "Se", "Se", "Se", "Se", "Se", "Cd", "Cd", "Cd", "Cd", "Cd", "Cd", "Cd", "Se", "Se", "Se", "Se", "Se", "Se", "Se", "Cd", "Cd", "Cd", "Cd", "Cd", "Cd", "Cd", "Se", "Se", "Se", "Se", "Se", "Se", "Se", "Cd", "Cd", "Cd", "Cd", "Cd", "Cd", "Cd", "Se", "Se", "Se", "Se", "Se", "Se", "Se", "Se", "Mo", "Mo", "Mo", "Mo", "Mo", "Mo", "Mo", "Mo", "Ir", "Ir", "Ir", "Ir", "Ir", "Ir", "Ir", "Ir", "Ir", "Ir", "Ir", "Ir", "Mo", "Mo", "Mo", "Mo", "Mo", "Mo", "Mo", "Mo", "Ir", "Ir", "Ir", "Ir", "Mo", "Mo", "Mo", "Mo", "Mo", "Mo", "Mo", "Mo", "Ir", "Ir", "Ir", "Ir", "Ir", "Ir", "Ir", "Ir", "Ir", "Ir", "Ir", "Ir", "Ir", "Ir", "Ir", "Ir", "Mo", "Mo", "Mo", "Mo", "Mo", "Mo", "Mo", "Mo", "Mo", "Mo", "Mo", "Mo", "Mo", "Mo", "Mo", "Mo", "Ir", "Ir", "Ir", "Ir", "Ir", "Ir", "Ir", "Ir", "Ir", "Ir", "Ir", "Ir", "Ir", "Ir", "Ir", "Ir", "Mo", "Mo", "Mo", "Mo", "Mo", "Mo", "Mo", "Mo"], "cartesian_positions_angstrom": [[-3.578, 5.919, -16.47], [-6.222, 6.819, -16.451], [-4.127, 8.704, -16.424], [-10.003, 0.278, -16.399], [-6.83, -3.52, -16.385], [-8.965, -5.397, -16.383], [-5.709, 4.052, -16.427], [-8.478, 4.956, -16.39], [-3.01, 3.073, -16.397], [-9.482, -2.544, -16.389], [-5.156, 1.194, -16.392], [-4.604, -1.621, -16.373], [-2.47, 0.282, -16.358], [-7.374, -0.651, -16.309], [-7.899, 2.086, -16.315], [-10.567, 3.069, -16.343], [-3.101, 7.441, -14.387], [-2.568, 4.694, -14.352], [-5.777, -4.788, -14.345], [-7.373, 3.699, -14.303], [-4.637, 2.739, -14.365], [-1.444, -1.047, -14.292], [-6.309, -1.968, -14.266], [-3.546, -2.911, -14.307], [-8.424, -3.725, -14.27], [-5.127, 5.592, -14.307], [-2.01, 1.858, -14.198], [-4.045, -0.02, -14.246], [-6.807, 0.863, -14.194], [-10.001, 4.569, -14.232], [-9.531, 1.888, -14.172], [-9.035, -1.095, -14.168], [-6.443, 6.752, -12.429], [-9.002, -5.337, -12.406], [-1.88, 7.615, -12.32], [-2.922, -1.531, -12.324], [-3.572, 1.759, -12.302], [-7.748, -2.278, -12.278], [-8.668, 3.559, -12.24], [-5.766, 3.956, -11.898], [-5.466, -0.414, -11.78], [-2.623, 10.597, -11.685], [-2.573, 4.662, -11.694], [-7.958, 0.814, -11.681], [-6.401, 3.794, -9.35], [-2.174, 3.865, -9.257], [-4.499, -0.084, -9.298], [-4.358, 7.489, -9.5], [-8.606, 0.062, -9.24], [-2.277, 11.207, -9.199], [-6.493, -3.864, -9.459], [-8.608, -4.977, -8.453], [-2.255, 6.436, -8.402], [-6.576, -1.498, -8.37], [-8.641, 2.576, -8.413], [-2.322, -1.443, -8.405], [-4.319, 2.45, -8.418], [-6.486, 6.371, -8.428], [-8.692, -5.018, -5.757], [-2.173, 6.273, -5.757], [-6.519, -1.255, -5.757], [-8.692, 2.509, -5.757], [-2.173, -1.255, -5.757], [-4.346, 2.509, -5.757], [-6.519, 6.273, -5.757], [-6.519, -3.764, -4.877], [-8.692, 0.0, -4.877], [-4.346, 0.0, -4.877], [-6.519, 3.764, -4.877], [0.0, 0.0, -4.877], [-2.173, 3.764, -4.877], [-4.346, 7.528, -4.877], [-6.519, -3.764, -2.212], [-8.692, 0.0, -2.212], [-4.346, 0.0, -2.212], [-6.519, 3.764, -2.212], [0.0, 0.0, -2.212], [-2.173, 3.764, -2.212], [-4.346, 7.528, -2.212], [-8.692, -5.018, -1.332], [-2.173, 6.273, -1.332], [-6.519, -1.255, -1.332], [-8.692, 2.509, -1.332], [-2.173, -1.255, -1.332], [-4.346, 2.509, -1.332], [-6.519, 6.273, -1.332], [-8.692, -5.018, 1.332], [-2.173, 6.273, 1.332], [-6.519, -1.255, 1.332], [-8.692, 2.509, 1.332], [-2.173, -1.255, 1.332], [-4.346, 2.509, 1.332], [-6.519, 6.273, 1.332], [-6.519, -3.764, 2.212], [-8.692, 0.0, 2.212], [-4.346, 0.0, 2.212], [-6.519, 3.764, 2.212], [0.0, 0.0, 2.212], [-2.173, 3.764, 2.212], [-4.346, 7.528, 2.212], [-6.519, -3.764, 4.877], [-8.692, 0.0, 4.877], [-4.346, 0.0, 4.877], [-6.519, 3.764, 4.877], [0.0, 0.0, 4.877], [-2.173, 3.764, 4.877], [-4.346, 7.528, 4.877], [-8.692, -5.018, 5.757], [-2.173, 6.273, 5.757], [-6.519, -1.255, 5.757], [-8.692, 2.509, 5.757], [-2.173, -1.255, 5.757], [-4.346, 2.509, 5.757], [-6.519, 6.273, 5.757], [-8.654, -5.099, 8.453], [-2.17, 6.287, 8.431], [-6.465, -1.275, 8.42], [-8.745, 2.526, 8.44], [-2.121, -1.275, 8.438], [-4.326, 2.531, 8.426], [-6.527, 6.233, 8.451], [-8.662, 0.012, 9.124], [-2.111, 3.762, 9.158], [-4.302, 0.0, 9.199], [-4.364, 7.528, 9.304], [-6.534, 3.725, 9.257], [-6.515, -3.802, 9.319], [-10.857, 3.717, 9.587], [-7.133, -6.164, 11.713], [-4.414, 6.139, 11.736], [-3.344, 0.458, 11.752], [-8.232, -0.442, 11.773], [-2.816, 9.406, 11.785], [-5.632, -2.884, 11.817], [-6.639, 2.792, 11.834], [-1.806, 3.71, 11.859], [-2.007, -0.673, 13.627], [-7.995, 4.048, 13.638], [-3.619, 7.7, 13.644], [-7.431, 1.104, 13.647], [-6.363, -4.55, 13.648], [-6.92, -1.608, 13.648], [-2.56, 2.035, 13.649], [-3.117, 5.0, 13.656], [-4.115, -2.601, 13.753], [-8.991, -3.534, 13.766], [-5.747, 5.882, 13.762], [-10.098, 2.11, 13.772], [-5.195, 3.059, 13.777], [-8.457, -6.366, 13.768], [-4.665, 0.23, 13.778], [-9.561, -0.7, 13.78], [-1.507, 0.835, 15.782], [-7.476, 5.544, 15.785], [-6.4, -0.106, 15.792], [-2.595, 6.488, 15.795], [-5.219, 7.464, 15.802], [-3.582, -1.061, 15.808], [-9.558, 3.653, 15.813], [-4.671, 4.6, 15.817], [-8.473, -1.996, 15.82], [-7.94, -4.774, 15.816], [-9.021, 0.882, 15.817], [-4.134, 1.816, 15.821], [-5.859, -2.932, 15.829], [-2.056, 3.657, 15.834], [-3.144, 9.309, 15.843], [-6.946, 2.72, 15.845], [-3.601, 7.745, 18.029], [-7.949, 3.996, 18.026], [-1.975, -0.71, 18.027], [-6.315, -4.49, 18.023], [-2.511, 2.095, 18.026], [-6.862, -1.655, 18.025], [-3.059, 4.933, 18.027], [-7.402, 1.157, 18.027], [-9.547, -0.71, 18.004], [-5.197, 3.055, 17.994], [-10.087, 2.115, 17.995], [-5.742, 5.88, 18.002], [-8.462, -6.359, 18.001], [-4.112, -2.592, 17.99], [-9.003, -3.534, 17.994], [-4.657, 0.227, 17.999], [-2.571, 6.488, 20.178], [-6.911, 2.725, 20.172], [-3.11, 9.311, 20.175], [-7.454, 5.547, 20.174], [-1.479, 0.841, 20.176], [-5.822, -2.923, 20.173], [-2.026, 3.663, 20.175], [-6.367, -0.097, 20.174], [-9.048, 0.855, 20.163], [-4.7, 4.611, 20.164], [-9.591, 3.671, 20.164], [-5.244, 7.44, 20.164], [-7.961, -4.799, 20.161], [-3.613, -1.036, 20.162], [-8.504, -1.978, 20.164], [-4.157, 1.791, 20.16], [-3.603, 7.754, 22.362], [-7.95, 3.987, 22.349], [-1.972, -0.716, 22.356], [-6.319, -4.491, 22.344], [-2.515, 2.094, 22.354], [-6.854, -1.657, 22.34], [-3.063, 4.924, 22.357], [-7.405, 1.17, 22.347], [-9.544, -0.706, 22.336], [-5.191, 3.051, 22.344], [-10.086, 2.117, 22.347], [-5.734, 5.878, 22.344], [-8.454, -6.357, 22.351], [-4.098, -2.588, 22.346], [-8.998, -3.54, 22.34], [-4.642, 0.234, 22.346], [-2.58, 6.484, 24.511], [-6.907, 2.736, 24.514], [-3.116, 9.325, 24.526], [-7.452, 5.543, 24.512], [-1.488, 0.834, 24.531], [-5.816, -2.929, 24.495], [-2.035, 3.646, 24.509], [-6.358, -0.086, 24.503], [-9.051, 0.854, 24.488], [-4.71, 4.601, 24.503], [-9.576, 3.664, 24.5], [-5.245, 7.427, 24.506], [-7.957, -4.794, 24.499], [-3.594, -1.027, 24.502], [-8.496, -1.977, 24.455], [-4.145, 1.8, 24.506]]}, "structure_relaxed_in_r2scan": {"lattice_angstrom": [[-2.173, 11.292, 0.0], [-8.692, -7.528, 0.0], [-3.282, -7.555, 43.074]], "species": ["Mo", "Ir", "Mo", "Ir", "Mo", "Ir", "Ir", "Mo", "Mo", "Ir", "Ir", "Ir", "Mo", "Mo", "Mo", "Ir", "Ir", "Ir", "Ir", "Ir", "Mo", "Ir", "Ir", "Mo", "Mo", "Mo", "Ir", "Mo", "Ir", "Mo", "Mo", "Mo", "Se", "Se", "Se", "Se", "Se", "Se", "Se", "Cd", "Cd", "Cd", "Cd", "Cd", "Se", "Se", "Se", "Se", "Se", "Se", "Se", "Cd", "Cd", "Cd", "Cd", "Cd", "Cd", "Cd", "Se", "Se", "Se", "Se", "Se", "Se", "Se", "Cd", "Cd", "Cd", "Cd", "Cd", "Cd", "Cd", "Se", "Se", "Se", "Se", "Se", "Se", "Se", "Cd", "Cd", "Cd", "Cd", "Cd", "Cd", "Cd", "Se", "Se", "Se", "Se", "Se", "Se", "Se", "Cd", "Cd", "Cd", "Cd", "Cd", "Cd", "Cd", "Se", "Se", "Se", "Se", "Se", "Se", "Se", "Cd", "Cd", "Cd", "Cd", "Cd", "Cd", "Cd", "Se", "Se", "Se", "Se", "Se", "Se", "Se", "Cd", "Cd", "Cd", "Cd", "Cd", "Cd", "Cd", "Se", "Se", "Se", "Se", "Se", "Se", "Se", "Se", "Mo", "Mo", "Mo", "Mo", "Mo", "Mo", "Mo", "Mo", "Ir", "Ir", "Ir", "Ir", "Ir", "Ir", "Ir", "Ir", "Ir", "Ir", "Ir", "Ir", "Mo", "Mo", "Mo", "Mo", "Mo", "Mo", "Mo", "Mo", "Ir", "Ir", "Ir", "Ir", "Mo", "Mo", "Mo", "Mo", "Mo", "Mo", "Mo", "Mo", "Ir", "Ir", "Ir", "Ir", "Ir", "Ir", "Ir", "Ir", "Ir", "Ir", "Ir", "Ir", "Ir", "Ir", "Ir", "Ir", "Mo", "Mo", "Mo", "Mo", "Mo", "Mo", "Mo", "Mo", "Mo", "Mo", "Mo", "Mo", "Mo", "Mo", "Mo", "Mo", "Ir", "Ir", "Ir", "Ir", "Ir", "Ir", "Ir", "Ir", "Ir", "Ir", "Ir", "Ir", "Ir", "Ir", "Ir", "Ir", "Mo", "Mo", "Mo", "Mo", "Mo", "Mo", "Mo", "Mo"], "cartesian_positions_angstrom": [[-3.571, 5.889, -16.526], [-6.225, 6.841, -16.432], [-4.14, 8.733, -16.458], [-10.003, 0.277, -16.417], [-6.824, -3.511, -16.412], [-8.964, -5.386, -16.394], [-5.686, 4.047, -16.44], [-8.481, 4.946, -16.425], [-3.02, 3.076, -16.413], [-9.5, -2.561, -16.392], [-5.151, 1.19, -16.428], [-4.62, -1.613, -16.414], [-2.473, 0.273, -16.381], [-7.396, -0.664, -16.369], [-7.918, 2.11, -16.381], [-10.575, 3.083, -16.363], [-3.119, 7.442, -14.427], [-2.599, 4.694, -14.368], [-5.816, -4.81, -14.329], [-7.365, 3.678, -14.337], [-4.659, 2.706, -14.395], [-1.444, -1.048, -14.345], [-6.334, -1.936, -14.325], [-3.555, -2.824, -14.336], [-8.385, -3.705, -14.285], [-5.088, 5.569, -14.346], [-2.039, 1.86, -14.243], [-4.04, -0.057, -14.272], [-6.813, 0.861, -14.255], [-9.982, 4.569, -14.26], [-9.523, 1.923, -14.188], [-9.032, -1.114, -14.176], [-6.367, 6.735, -12.508], [-9.001, -5.344, -12.462], [-1.891, 7.664, -12.362], [-2.924, -1.514, -12.334], [-3.632, 1.73, -12.337], [-7.731, -2.277, -12.289], [-8.662, 3.544, -12.256], [-5.751, 3.89, -11.917], [-5.5, -0.435, -11.775], [-2.607, 10.593, -11.693], [-2.444, 4.611, -11.721], [-7.98, 0.801, -11.722], [-6.398, 3.781, -9.354], [-2.155, 3.853, -9.236], [-4.485, -0.099, -9.271], [-4.352, 7.486, -9.511], [-8.617, 0.049, -9.239], [-2.274, 11.206, -9.185], [-6.475, -3.868, -9.446], [-8.597, -4.987, -8.468], [-2.252, 6.428, -8.41], [-6.584, -1.495, -8.377], [-8.639, 2.563, -8.421], [-2.31, -1.449, -8.413], [-4.312, 2.438, -8.426], [-6.471, 6.36, -8.436], [-8.692, -5.018, -5.757], [-2.173, 6.273, -5.757], [-6.519, -1.255, -5.757], [-8.692, 2.509, -5.757], [-2.173, -1.255, -5.757], [-4.346, 2.509, -5.757], [-6.519, 6.273, -5.757], [-6.519, -3.764, -4.877], [-8.692, 0.0, -4.877], [-4.346, 0.0, -4.877], [-6.519, 3.764, -4.877], [0.0, 0.0, -4.877], [-2.173, 3.764, -4.877], [-4.346, 7.528, -4.877], [-6.519, -3.764, -2.212], [-8.692, 0.0, -2.212], [-4.346, 0.0, -2.212], [-6.519, 3.764, -2.212], [0.0, 0.0, -2.212], [-2.173, 3.764, -2.212], [-4.346, 7.528, -2.212], [-8.692, -5.018, -1.332], [-2.173, 6.273, -1.332], [-6.519, -1.255, -1.332], [-8.692, 2.509, -1.332], [-2.173, -1.255, -1.332], [-4.346, 2.509, -1.332], [-6.519, 6.273, -1.332], [-8.692, -5.018, 1.332], [-2.173, 6.273, 1.332], [-6.519, -1.255, 1.332], [-8.692, 2.509, 1.332], [-2.173, -1.255, 1.332], [-4.346, 2.509, 1.332], [-6.519, 6.273, 1.332], [-6.519, -3.764, 2.212], [-8.692, 0.0, 2.212], [-4.346, 0.0, 2.212], [-6.519, 3.764, 2.212], [0.0, 0.0, 2.212], [-2.173, 3.764, 2.212], [-4.346, 7.528, 2.212], [-6.519, -3.764, 4.877], [-8.692, 0.0, 4.877], [-4.346, 0.0, 4.877], [-6.519, 3.764, 4.877], [0.0, 0.0, 4.877], [-2.173, 3.764, 4.877], [-4.346, 7.528, 4.877], [-8.692, -5.018, 5.757], [-2.173, 6.273, 5.757], [-6.519, -1.255, 5.757], [-8.692, 2.509, 5.757], [-2.173, -1.255, 5.757], [-4.346, 2.509, 5.757], [-6.519, 6.273, 5.757], [-8.676, -5.092, 8.446], [-2.147, 6.279, 8.417], [-6.447, -1.312, 8.411], [-8.757, 2.527, 8.434], [-2.107, -1.279, 8.432], [-4.358, 2.528, 8.42], [-6.519, 6.247, 8.441], [-8.626, 0.006, 9.107], [-2.148, 3.754, 9.172], [-4.296, -0.007, 9.186], [-4.333, 7.523, 9.313], [-6.564, 3.748, 9.271], [-6.527, -3.844, 9.382], [-10.861, 3.734, 9.599], [-7.113, -6.149, 11.692], [-4.4, 6.161, 11.722], [-3.345, 0.471, 11.741], [-8.223, -0.427, 11.761], [-2.806, 9.423, 11.815], [-5.618, -2.888, 11.847], [-6.63, 2.808, 11.854], [-1.804, 3.718, 11.874], [-2.056, -0.682, 13.62], [-8.028, 4.042, 13.628], [-3.64, 7.693, 13.632], [-7.464, 1.107, 13.637], [-6.408, -4.566, 13.64], [-6.95, -1.606, 13.636], [-2.598, 2.03, 13.634], [-3.146, 5.004, 13.641], [-4.078, -2.573, 13.765], [-8.973, -3.514, 13.774], [-5.748, 5.887, 13.793], [-10.062, 2.122, 13.787], [-5.168, 3.067, 13.79], [-8.457, -6.355, 13.799], [-4.666, 0.229, 13.817], [-9.558, -0.7, 13.813], [-1.517, 0.838, 15.788], [-7.493, 5.546, 15.79], [-6.409, -0.103, 15.802], [-2.606, 6.488, 15.802], [-5.239, 7.459, 15.84], [-3.61, -1.044, 15.862], [-9.587, 3.673, 15.856], [-4.7, 4.612, 15.857], [-8.5, -1.987, 15.862], [-7.968, -4.774, 15.852], [-9.044, 0.866, 15.862], [-4.159, 1.807, 15.87], [-5.868, -2.93, 15.82], [-2.066, 3.66, 15.824], [-3.152, 9.312, 15.837], [-6.955, 2.723, 15.839], [-3.614, 7.742, 18.005], [-7.961, 4.0, 18.008], [-1.988, -0.7, 18.008], [-6.323, -4.494, 18.001], [-2.52, 2.094, 18.0], [-6.871, -1.648, 18.01], [-3.07, 4.938, 18.009], [-7.415, 1.156, 18.005], [-9.551, -0.702, 18.022], [-5.193, 3.062, 17.985], [-10.083, 2.122, 17.987], [-5.747, 5.887, 18.017], [-8.465, -6.35, 18.02], [-4.111, -2.585, 17.98], [-8.997, -3.527, 17.986], [-4.662, 0.235, 18.025], [-2.586, 6.482, 20.169], [-6.926, 2.723, 20.162], [-3.125, 9.308, 20.161], [-7.47, 5.545, 20.167], [-1.495, 0.839, 20.168], [-5.838, -2.927, 20.164], [-2.039, 3.663, 20.16], [-6.38, -0.099, 20.177], [-9.045, 0.852, 20.164], [-4.702, 4.622, 20.157], [-9.585, 3.684, 20.151], [-5.243, 7.438, 20.16], [-7.954, -4.797, 20.156], [-3.611, -1.029, 20.159], [-8.503, -1.966, 20.154], [-4.154, 1.796, 20.164], [-3.603, 7.757, 22.338], [-7.947, 3.986, 22.342], [-1.975, -0.712, 22.335], [-6.327, -4.482, 22.334], [-2.511, 2.101, 22.335], [-6.862, -1.659, 22.321], [-3.062, 4.925, 22.339], [-7.413, 1.176, 22.332], [-9.532, -0.702, 22.31], [-5.178, 3.058, 22.318], [-10.08, 2.126, 22.314], [-5.721, 5.885, 22.323], [-8.446, -6.355, 22.322], [-4.089, -2.581, 22.318], [-8.988, -3.531, 22.312], [-4.628, 0.24, 22.328], [-2.573, 6.488, 24.494], [-6.904, 2.734, 24.477], [-3.116, 9.32, 24.489], [-7.453, 5.549, 24.485], [-1.49, 0.836, 24.515], [-5.814, -2.928, 24.455], [-2.029, 3.658, 24.489], [-6.36, -0.087, 24.492], [-9.056, 0.858, 24.458], [-4.698, 4.615, 24.485], [-9.562, 3.673, 24.464], [-5.23, 7.441, 24.484], [-7.96, -4.786, 24.452], [-3.594, -1.038, 24.491], [-8.49, -1.973, 24.461], [-4.143, 1.81, 24.492]]}}], "notes_on_the_results": {"notes": ["in cells 1 and 2 the two interfaces together are rich in the semiconductor's anions, as the search could choose among a face's endings and add atoms; a real contact with fewer to draw on could have another barrier", "at electron barriers under 0.16 eV the Fermi level is inside r²SCAN's own conduction band, whose electrons may hold the barrier up", "the search could add or remove atoms at the chemical potentials given, as if from a reservoir, and the interface energy includes what that gained; had the two crystals been their only source, with pure elements left over, the same cells would give 1.64 J/m², or less if those elements reacted in turn", "the calculated gap is 0.2 to 0.4 eV narrower than the measured one"]}, "run_times": ["structure search with the learned potential PET-MAD, 2 runs (202 to 232 atoms): 1,024 to 1,061 s each on 16 vCPUs (AMD EPYC).", "r²SCAN relaxation in our DFT code, 2 runs (202 to 232 atoms): 438 to 687 s each on 60 vCPUs (AMD EPYC).", "r²SCAN single point in our DFT code (202 atoms): 943 s on 60 vCPUs (Intel Xeon).", "r²SCAN single point in our DFT code (232 atoms): 495 s on 60 vCPUs (Intel Xeon)."]}